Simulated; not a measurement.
{"property": "binding of a point defect to a dislocation", "host": "InP", "host_structure": "zinc-blende", "dislocation": "90° Shockley partial", "burgers_vector": "1/6⟨112⟩, 2.41 Å long", "line": "⟨110⟩", "glide_plane": "{111}", "core": "In core", "form": "glide set, with the double-period reconstruction", "defect": "S in place of P", "series": ["Substitutes for P, and its vacancy, at the 90° Shockley partial (In core; double period) in InP, by defect", "S in place of P at the dislocations of InP, by dislocation"], "definition": "The defect's energy in the perfect crystal less that at its best place found at the core, each over the same cell without it, so that a positive value means attraction. The defect is defined by the atoms added and removed, and may take any shape. The main value has the Fermi level 64% of the way up each method's own gap, which is about as near to the middle as the clean cores stay neutral in HSE06, and on each side the charge that HSE06 makes stable there, among those found. The cores' own bands keep their filling.", "cell": "A periodic cell of 576 atoms, 16.7 Å long along the line, has two straight dislocations of opposite sign, joined by a ribbon of intrinsic stacking fault. Each lies 20 Å from the nearest other, and the cell was strained to cancel its mean stress, except along the line. The two cores are chemically unlike, and can carry opposite charges, which shifts each one's electrostatic potential. One dislocation takes the defect.", "method": "Plane-wave PAW DFT in our DFT code, at 0 K, with no vibrations or spin–orbit coupling. Every run has a cutoff of 330 eV (the middle of its fade, and below the program's default for many elements) and Gaussian smearing of 0.01 eV. r²SCAN relaxed the structures, at its own lattice. The values in HSE06 and a dielectric-dependent r²SCAN hybrid (10.3% exact exchange, which is 1/ε∞ in r²SCAN) are single points on those. Each supercell's energy follows our DFT code's search for lower electronic states, magnetic ones included. The reference is a perfect supercell of 576 atoms with the same length along the line. Forces are under 0.02 eV/Å, at the k-point (¼, ¼, ¼). Charged cells have Kumagai and Oba's correction, with r²SCAN's static permittivity (a mean of 12.7), and the two cells are aligned by the potential at the atoms farthest from the cores. A charge counts only where our own test finds its carriers bound to the defect, and not spread through the cell or along a core. A carrier that only a hybrid's own relaxation would trap is missed.", "search": "At the core the learned potential PET-MAD made 66 relaxations, from unlike sites and from random leaps. At each charge of the main search another learned potential relaxed 46 starts. DFT relaxed 22 structures: the lowest of those and some sites picked for their strain or bonding, and at other charges its own lowest and some with a bond opened. The perfect crystal was searched likewise, with 4 in DFT.", "known_errors": "This kind of calculation missed its small check against measurements. In Si, r²SCAN binds neutral O 44% and neutral B 90% more strongly than measured, and neutral Au 53% more weakly, though measurements average over sites. A weaker check of sites, mostly against images of nitride alloys, passed with 9 of 10: in eight cases in GaN, AlN and diamond (four from one experiment) r²SCAN puts the solute on the observed side of the core, as its size alone would, and in GaN it picks the dislocation that gathers more Al, but not the one that gathers more Mg. Binding energies in other hosts, and the charge levels, are unchecked. In 15 repeats, a cell with 1.8 times the atoms changed r²SCAN's binding by 0.025 eV (3%) on average, and by up to 0.08 eV (20%) for a charged dopant in GaAs. In 5, a longer line changed it by 0.016 eV (1%) on average. In 29 random cases, two searches from different seeds, one twice as wide and neither with exchanges of atoms, gave main values within 0.05 eV in 25. For a vacancy and an interstitial in SiC they differed by 0.6 and 0.7 eV (19 and 66%). In 6 cases the energy at some charge differed by over 0.1 eV, so the other charges and the levels are less sure. On 67 bindings in 14 semiconductors, r²SCAN in VASP differed by 0.024 eV (2%) on average, and at most by 0.18 eV (43%), for Cu in InP. That leaves out five in which VASP ended in another spin state, and those in which it gave no value. In 58 tests of r²SCAN, PBEsol and RPBE on small cells, these settings gave forces within 0.5% of those at 600 eV with the default cores.", "doubts": ["A charged defect's binding here includes the electrostatic potential of a charged line, which depends on the distance to the other core, and in a real crystal on its screening."], "charge": {"at_the_core": 1, "in_the_perfect_crystal": 1}, "binding_energy_eV": {"r²SCAN": 0.54, "HSE06": 0.54, "dielectric-dependent r²SCAN hybrid": 0.55}, "agreement": "All find attraction. They span 0.01 eV, or 2% of their mean size.", "by_charge": {"+3": {"r²SCAN at the core": "4 In at 2.59–2.69 Å, 0.0 μB, but not stable while the clean core is neutral, so the core itself may hold these carriers", "r²SCAN in the perfect crystal": "not calculated"}, "+2": {"r²SCAN at the core": "4 In at 2.59–2.70 Å, 1.0 μB, but not stable while the clean core is neutral, so the core itself may hold these carriers", "r²SCAN in the perfect crystal": "not calculated"}, "+1": {"r²SCAN at the core": "4 In at 2.58–2.70 Å, 0.0 μB", "r²SCAN in the perfect crystal": "4 In at 2.65 Å, 0.0 μB", "binding_eV": {"r²SCAN": 0.54, "HSE06": 0.54}}, "0": {"r²SCAN at the core": "leaves electrons in a band", "r²SCAN in the perfect crystal": "leaves electrons in a band"}, "−1": {"r²SCAN at the core": "leaves electrons in a band", "r²SCAN in the perfect crystal": "leaves electrons in a band"}}, "charge_levels": {"about": "Transitions between the charges that count, in eV above the perfect crystal's valence edge, so with no shallow, hydrogen-like ones. HSE06 has only the charges that r²SCAN makes stable in or near its gap, at the core or in the crystal. The core's are given only within the window in which the clean core stays neutral, as judged by the clean array's bands and by opening a bond to trap two carriers.", "r²SCAN": {"crystal's_gap": 1.03, "in_the_perfect_crystal": "none found", "window": [0.54, 1.03], "at_the_core": "none found", "binding_eV_with_the_Fermi_level_at_the_window's_ends": [0.54, 0.54]}, "HSE06": {"crystal's_gap": 1.36, "in_the_perfect_crystal": "none found", "window": [0.82, 1.35], "at_the_core": "none found", "binding_eV_with_the_Fermi_level_at_the_window's_ends": [0.55, 0.54]}}, "by_place": {"about": "r²SCAN's binding at each unlike place that it relaxed, with the charge +1 there and in the perfect crystal.", "columns": ["x from the core's middle (Å)", "y", "the clean site's volume (% over the crystal's)", "nearest atoms", "binding (eV)"], "rows": [[-4.8, -0.1, -2.9, "4 In at 2.58–2.70 Å", 0.54], [0.6, 0.0, 0.6, "4 In at 2.60–2.76 Å", 0.53], [4.2, -0.1, -2.6, "4 In at 2.59–2.69 Å", 0.52], [-3.9, 3.6, -1.9, "4 In at 2.59–2.69 Å", 0.51], [3.3, 3.6, -2.7, "4 In at 2.57–2.68 Å", 0.49], [-2.7, -3.3, 7.4, "4 In at 2.66–3.05 Å", 0.01], [-11.2, -10.3, 0.1, "4 In at 2.65–2.66 Å", -0.02, "between the dislocations"]]}, "structures_in_r²SCAN": {"about": "Of the main states. Atoms are given in Å from the guest, with z along the line, and at the core y normal to {111}. The crystal's nearest neighbours are 2.56 Å apart. A Löwdin charge depends on its basis, and suits only a comparison of the two places.", "clean_core": {"period_ang": 8.35, "in_8.35_ang_of_line": {"rings_of_3_4_5_or_7_atoms": {"5": 4, "7": 8}, "atoms_without_their_four_usual_neighbours": {"In bonded to 1 In and 3 P": 4}}, "shortest_and_longest_bonds_ang": {"In–P": [2.5, 2.69], "In–In": [2.79, 2.79]}, "least_and_greatest_bond_angle_deg": [94, 139]}, "at_the_core": {"ang_from_the_core's_middle": 4.8, "side": "level with its middle", "clean_site's_Voronoi_volume_percent_over_the_crystal's": -2.9, "clean_site's_neighbours": {"In": 4}, "electron's_potential_energy_at_the_clean_site_over_the_far_atoms'_eV": 0.5, "nearest_atoms": "4 In at 2.58–2.70 Å", "ang_off_its_site": 0.05, "host_atoms_that_moved_over_0.3_bonds": 0, "Lowdin_charge_e": -0.29, "moment_added_to_the_cell_muB": 0.0, "charge_correction_eV": 0.06, "atoms": ["S 0.00 0.00 0.00", "In -2.41 0.92 -0.06", "In 1.26 0.89 2.11", "In 0.67 -2.57 -0.09", "In 1.44 1.04 -2.04", "P -1.77 -3.37 -0.09", "P 3.59 -0.01 1.66", "P -3.42 0.01 2.06", "P -3.41 0.00 -2.19", "P 0.95 3.43 1.95", "In 3.89 1.04 -0.68", "P 0.24 0.06 -4.10", "P 0.24 0.06 4.26", "P 0.89 3.54 -2.23", "P -2.59 3.46 -0.10", "P 1.89 -3.36 2.03", "In -0.21 4.35 -0.12", "P 2.10 -3.16 -2.17", "In -3.01 -2.53 2.02", "In -3.03 -2.54 -2.19"]}, "in_the_perfect_crystal": {"nearest_atoms": "4 In at 2.65 Å", "ang_off_its_site": 0.0, "host_atoms_that_moved_over_0.3_bonds": 0, "Lowdin_charge_e": -0.28, "moment_added_to_the_cell_muB": 0.0, "charge_correction_eV": 0.06, "atoms": ["S 0.00 0.00 0.00", "In 2.50 0.88 0.00", "In -1.25 0.88 2.17", "In 0.00 -2.65 0.00", "In -1.25 0.88 -2.17", "P -1.20 3.42 -2.07", "P -3.62 -0.01 2.08", "P -1.20 3.42 2.08", "P -3.62 -0.01 -2.08", "P 1.21 -3.40 -2.10", "P 3.61 -0.01 -2.10", "P 2.40 3.42 0.00", "P -2.42 -3.40 0.00", "P 3.61 -0.01 2.10", "P 1.21 -3.40 2.10", "P 0.01 -0.01 -4.18", "P 0.01 -0.01 4.18"]}}, "run_times": ["r²SCAN relaxation of the host alone in the dipole's cell, with a search for lower electronic states, in our DFT code (576 atoms): 53 s on one H100.", "a search of a defect's sites and shapes, with the learned potential PET-MAD, 2 runs (576 atoms): 176 to 221 s each on 16 vCPUs (AMD EPYC, Intel Xeon).", "r²SCAN relaxation of the defect in the dipole's cell, with a search for lower electronic states, in our DFT code, 22 runs (576 atoms): 49 to 170 s each on one H100.", "relaxations with a learned potential, and not DFT, 8 runs (576 atoms): 2 to 7 s each on one shared H100.", "r²SCAN relaxation of the host after the guest has left, in the dipole's cell, with a search for lower electronic states, in our DFT code (576 atoms): 84 s on one H100.", "HSE06 single point of the defect in the dipole's cell, with a search for lower electronic states, in our DFT code, 2 runs (576 atoms): 123 to 126 s each on one H100.", "HSE06 single point of the host alone in the dipole's cell, with a search for lower electronic states, in our DFT code (576 atoms): 114 s on one H100.", "r²SCAN relaxation of carriers that the clean core traps, in the dipole's cell, with a search for lower electronic states, in our DFT code (576 atoms): 54 s on one H100.", "HSE06 single point of carriers that the clean core traps, in the dipole's cell, with a search for lower electronic states, in our DFT code (576 atoms): 113 s on one H200.", "r²SCAN relaxation of carriers that the clean core traps, in the dipole's cell, with a search for lower electronic states, in our DFT code (576 atoms): 85 s on one H200.", "dielectric-dependent r²SCAN hybrid single point of the defect in the dipole's cell, with a search for lower electronic states, in our DFT code (576 atoms): 158 s on one H100.", "dielectric-dependent r²SCAN hybrid single point of the host alone in the dipole's cell, with a search for lower electronic states, in our DFT code (576 atoms): 139 s on one H200.", "r²SCAN relaxation of the host alone in the perfect supercell, with a search for lower electronic states, in our DFT code (576 atoms): 46 s on one H100.", "r²SCAN relaxation of the defect in the perfect supercell, with a search for lower electronic states, in our DFT code, 4 runs (576 atoms): 49 to 61 s each on one H100.", "HSE06 single point of the defect in the perfect supercell, with a search for lower electronic states, in our DFT code (576 atoms): 126 s on one H100.", "HSE06 single point of the host alone in the perfect supercell, with a search for lower electronic states, in our DFT code (576 atoms): 111 s on one H200.", "dielectric-dependent r²SCAN hybrid single point of the defect in the perfect supercell, with a search for lower electronic states, in our DFT code (576 atoms): 163 s on one H100.", "dielectric-dependent r²SCAN hybrid single point of the host alone in the perfect supercell, with a search for lower electronic states, in our DFT code (576 atoms): 148 s on one H200."]}